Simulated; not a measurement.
{"formula": "CaGdCuSeS2", "space_group": "Cmcm", "property": "Bader charges", "method": {"name": "r²SCAN, with Bader's analysis of the density", "program": "our DFT code", "known_error": "In our tests on over 100 crystals, our DFT code's and VASP's mean charges of an element differed by 0.01 e in the median, and by about 0.3 e at most, in perchlorates, where our DFT code's match a calculation with all the electrons."}, "notes": ["A Bader charge is not an oxidation state: in a salt it's usually smaller, and in an alloy it also counts how the atoms share the space.", "Our own script averages the atoms' charges, and gives any maximum of the density on a bond between two like atoms of a non-metal or metalloid to those atoms.", "The remaining notes are on the crystal's structure and ground state.", "The gap in r²SCAN is typically 20 to 30% too narrow, by our tests.", "r²SCAN can choose the wrong magnetic order, or give one to a crystal that really has none."], "caution": "The crystal's structure or ground state is in some doubt; see the notes after the results.", "values": {"mean_charges_e": {"Ca": 1.54, "Gd": 1.88, "Cu": 0.33, "Se": -1.19, "S": -1.28}, "mean_basin_volumes_Å3": {"Ca": 14.2, "Gd": 16.5, "Cu": 13.6, "Se": 30.7, "S": 29.4}}, "structure": {"cell": {"a": 3.904, "b": 12.872, "c": 10.646}, "sites": [["Ca", "4c", 0, 0.2318, 0.25], ["Gd", "4a", 0, 0, 0], ["Cu", "4c", 0, 0.524, 0.25], ["Se", "4c", 0, 0.9061, 0.25], ["S", "8f", 0, 0.3644, 0.5813]], "relaxed_in": "r²SCAN", "starting_structure": "a calculated one from the Open Quantum Materials Database"}, "ground_state": {"method": "r²SCAN", "program": "our DFT code", "energy_above_hull_meV_per_atom": 22, "magnetic_order": "antiferromagnetic", "kind_of_order_is_decided_in_this_method": false}, "notes_on_the_results": {"notes": ["The remaining notes are on the crystal's structure and ground state.", "The magnetic order is undecided, since the lowest states are too close to rank with confidence.", "The gap depends on the order: in r²SCAN and on the same k-points, another state, with a net moment of 7.0 μB per formula unit, has a gap that is 0.21 eV narrower."]}, "run_times": {"this_property": ["Our DFT code, r²SCAN single point with Bader charges (12 atoms, 180 k-points, spin-polarised): 53 s on 16 vCPUs (Intel Xeon)."]}}